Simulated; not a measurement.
{"formula": "TaV2O6", "space_group": "P1", "property": "dielectric response", "method": {"name": "r²SCAN+U (U = 1 eV on V) finite displacements for the vibrations and the Born charges, by forces and Berry phases, and HSE06 perturbation theory for the electronic permittivity, at 0 K, in its magnetic order", "program": "dft", "known_error": "In our tests of this method on magnetic insulators in which HSE06 gave a value, most of them with a U, the electronic permittivity was typically 5% from the measured one (12 crystals, whose mean errors reached 10%), and the static one typically 7% (15, many measured at room temperature, whose mean errors reached 21%)."}, "notes": ["Perturbation theory here doesn't take r²SCAN with spin, so the electronic permittivity is HSE06's, on the same structure.", "The indices and the reflectance, at normal incidence, hold well below the gap and above the vibrations, and the polarisability is by Clausius and Mossotti's relation. A single permittivity is a mean over directions, and the single index and the reflectance follow from the mean electronic permittivity. The principal indices are listed lowest first, and the birefringence is their spread.", "Tensors have x along a and y in the plane of a and b, and a Born tensor is that of the atom at its site's listed position, with a row for each direction of the field. An element's sites are numbered in the structure's order.", "The listed frequencies are harmonic, at Γ and transverse, with each degenerate set given once. Stability away from Γ wasn't calculated.", "The static permittivity is for a cell that keeps its shape, so it leaves out any part from a piezoelectric strain.", "The values leave out spin–orbit coupling.", "The remaining notes are on the crystal's structure and ground state.", "In our tests on oxides, the gap in r²SCAN with a U missed measured ones by 0.5 eV on average, and was about as often too wide as too narrow.", "r²SCAN+U can choose the wrong magnetic order, or give one to a crystal that really has none."], "caution": "Some of these results are doubtful; see the notes after them.", "structure": {"cell": {"a": 3.708, "b": 5.089, "c": 6.14, "alpha": 68.16, "beta": 79.1, "gamma": 73.69}, "sites": [["Ta", "1a", 0, 0, 0], ["V", "1a", 0.3345, 0.2139, 0.3706], ["V", "1a", 0.9623, 0.6925, 0.5636], ["O", "1a", 0.1171, 0.277, 0.6828], ["O", "1a", 0.1724, 0.6302, 0.2612], ["O", "1a", 0.4692, 0.1346, 0.052], ["O", "1a", 0.4871, 0.7583, 0.5433], ["O", "1a", 0.8872, 0.1132, 0.3366], ["O", "1a", 0.9274, 0.7621, 0.8555]], "relaxed_in": "r²SCAN+U (U = 1 eV on V)", "starting_structure": "a calculated one from the Alexandria database"}, "values": {"static_permittivity": 16.5, "electronic_permittivity": 5.08, "ionic_permittivity": 11.4, "refractive_index": 2.25, "principal_refractive_indices": [2.17, 2.256, 2.335], "birefringence": 0.165, "reflectance_below_the_gap": 0.149, "electronic_polarisability_Å3_per_formula_unit": 14.1, "static_permittivity_tensor": [[15.5, -1.1, 3.4], [-1.1, 14.5, -1.9], [3.4, -1.9, 19.5]], "electronic_permittivity_tensor": [[5.26, -0.2, 0.25], [-0.2, 4.97, 0.1], [0.25, 0.1, 5.02]], "born_charges_e": [{"site": "Ta", "mean": 6.31, "tensor": [[5.98, 0.68, 0.66], [0.59, 5.33, -1.01], [0.79, 0.14, 7.61]]}, {"site": "V1", "mean": 3.64, "tensor": [[3.9, -0.61, -0.13], [-0.1, 4.05, 0.21], [-0.14, 0.13, 2.96]]}, {"site": "V2", "mean": 5.17, "tensor": [[6.22, -0.08, 0.34], [-0.94, 4.98, 0.59], [0.31, -0.01, 4.3]]}, {"site": "O1", "mean": -2.58, "tensor": [[-1.12, 0.03, 0.35], [-0.24, -3.02, 1.48], [0.57, 0.96, -3.58]]}, {"site": "O2", "mean": -2.64, "tensor": [[-1.15, 0.54, -0.33], [0.47, -3.29, 0.56], [-0.37, 1.33, -3.48]]}, {"site": "O3", "mean": -2.36, "tensor": [[-3.85, 0.29, 0.17], [0.42, -1.39, -0.43], [0.15, -0.67, -1.83]]}, {"site": "O4", "mean": -2.49, "tensor": [[-4.85, 0.28, -0.2], [0.79, -1.55, 0.13], [-0.19, 0.24, -1.06]]}, {"site": "O5", "mean": -2.54, "tensor": [[-3.6, -0.11, -0.11], [-0.02, -2.1, -0.16], [-0.13, -0.02, -1.93]]}, {"site": "O6", "mean": -2.51, "tensor": [[-1.54, -1.02, -0.76], [-0.96, -3.0, -1.37], [-0.99, -2.09, -3.0]]}], "infrared_active_frequencies_cm-1": [161, 177, 188, 212, 242, 260, 291, 312, 327, 334, 364, 382, 399, 413, 420, 453, 509, 521, 580, 586, 656, 676, 711, 828], "permittivity_that_each_adds": [0.19, 0.13, 0.56, 0.45, 1.37, 0.23, 0.06, 0.55, 0.61, 0.91, 0.35, 0.36, 0.52, 1.04, 0.55, 0.47, 0.37, 0.25, 0.78, 1.07, 0.08, 0.21, 0.16, 0.16], "other_optical_frequencies_cm-1": [], "highest_polar_longitudinal_frequency_cm-1": 918}, "ground_state": {"method": "r²SCAN+U", "program": "dft", "energy_above_hull_meV_per_atom": 87, "magnetic_order": "antiferromagnetic"}, "notes_on_the_results": {"notes": ["Of the 11.4 that the ions add to the mean permittivity, 1.37 comes from the vibration at 242 cm⁻¹ (kinetic energy 43% O, 34% Ta and 24% V), 1.07 from that at 586 cm⁻¹ (88% O) and 1.04 from that at 413 cm⁻¹ (48% O and 48% V). The lowest vibration that adds 0.1 or more is at 161 cm⁻¹ (45% V, 42% Ta and 12% O), and adds 0.19. The polar vibrations' mean frequency, weighted by what each adds and taken over inverse squares, is 318 cm⁻¹.", "The lowest optical vibration's kinetic energy is 45% V, 42% Ta and 12% O, and the highest one's 98% O.", "Where the gap without exact exchange is narrow or closed, as it is here, HSE06's electronic permittivity can be far off.", "For comparison, the crystal was relaxed again and calculated wholly in PBEsol, with a U of 2.4 eV on V. Its volume there is 0.5% smaller. Its gap on the k-mesh is then 1.17 eV. That gives a mean electronic permittivity of 6.63 and a static one of 18.2, with the lowest vibration at 156 cm⁻¹. That relaxation, and any run in PBEsol with phonons or Berry phases, count in this record's times, but not in its values.", "The remaining notes are on the crystal's structure and ground state.", "Another structure of this formula, one from Alexandria in space group Pmn2_1, lies 75 meV per atom below the crystal."]}, "run_times": {"this_property": ["r²SCAN+U finite-difference Γ-point phonons with their ground state (18 atoms, 120 k-points, spin-polarised): 25 min on 16 vCPUs (Intel Xeon).", "r²SCAN+U single point with Berry-phase polarisation, 55 runs (18 atoms, 252 k-points, spin-polarised): 46 s to 2.5 min each on 16 vCPUs (Intel Xeon), summing to 77 min.", "HSE06 single point (18 atoms, 45 k-points, spin-polarised): 7.0 min on 16 vCPUs (Intel Xeon).", "HSE06 DFPT permittivity and Born charges with their ground state (18 atoms, 45 k-points, further k-points of its own for the field's response, spin-polarised): 6.5 min on 32 vCPUs (Intel Xeon).", "PBEsol+U single point, 4 runs (18 atoms, spin-polarised): from 18 s (36 k-points, light settings) to 25 s (48 k-points) on 4 vCPUs (Intel Xeon), summing to 88 s.", "PBEsol+U single point (18 atoms, 210 k-points, spin-polarised): 22 s on 16 vCPUs (Intel Xeon).", "PBEsol+U search for the lowest filling of the orbitals, 2 runs (18 atoms, 12 k-points, spin-polarised, light settings): 14 to 25 s each on 4 vCPUs (Intel Xeon).", "PBEsol+U relaxation (18 atoms, 48 k-points, spin-polarised, 7 steps): 20 s on 16 vCPUs (Intel Xeon).", "PBEsol+U single point with band energies, 3 runs (18 atoms, 210 k-points, spin-polarised): from 28 s (bands at 44 k-points) to 84 s (bands at 185 k-points) on 16 vCPUs (Intel Xeon), summing to 2.4 min.", "PBEsol+U DFPT Γ-point phonons, permittivity and Born charges with their ground state (18 atoms, 120 k-points, further k-points of its own for the field's response, spin-polarised): 6.5 min on 16 vCPUs (Intel Xeon).", "Together these used 35 vCPU-hours."]}}